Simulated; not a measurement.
{"formula": "SrSbS2F", "space_group": "P-1", "property": "doping limits", "method": {"name": "r²SCAN+rVV10 supercells of the charged native defects, at one k-point, corrected for their size, and set against HSE06's band edges", "program": "VASP 6.6.1, with our DFT code for the band edges and the permittivity, and pydefect 0.10.1 for the correction", "known_error": "Where two crystals' limits differed by 0.75 eV or more, the one with the lower value had reached the higher measured carrier density in 26 of 26 p-type pairs, mostly against three oxides, and 36 of 47 n-type ones, and in wide gaps the limits can be too hopeful by 0.7 eV or more."}, "notes": ["A limit is the Fermi level at which the first of these native defects costs nothing, and says nothing of whether a dopant dissolves or is shallow. The growth may be as rich in F as the element is at 0 K, and isn't limited by the hot gas.", "The remaining notes are on the crystal's structure and ground state.", "The gap in r²SCAN+rVV10 is typically 20 to 30% too narrow, by our tests."], "structure": {"cell": {"a": 5.785, "b": 5.857, "c": 13.34, "alpha": 85.58, "beta": 86.12, "gamma": 89.84}, "sites": [["Sr", "2i", 0.2318, 0.4792, 0.106], ["Sr", "2i", 0.2682, 0.0162, 0.8939], ["Sb", "2i", 0.2295, 0.9635, 0.3688], ["Sb", "2i", 0.2735, 0.5975, 0.6318], ["S", "2i", 0.1599, 0.3813, 0.3772], ["S", "2i", 0.2186, 0.9615, 0.1909], ["S", "2i", 0.2809, 0.5278, 0.8093], ["S", "2i", 0.335, 0.0203, 0.6291], ["F", "2i", 0.0001, 0.2489, 0.9993], ["F", "2i", 0.5, 0.2516, 0.9992]], "relaxed_in": "r²SCAN+rVV10", "starting_structure": "a calculated one from the Open Quantum Materials Database"}, "values": {"host_band_gap_eV": 2.06, "p_type_limit_above_valence_band_eV": 0.27, "n_type_limit_below_conduction_band_eV": null, "growth_for_these_limits": "the best for each doping"}, "ground_state": {"method": "r²SCAN+rVV10", "program": "our DFT code", "energy_above_hull_meV_per_atom": 0, "magnetic_order": "none"}, "notes_on_the_results": {"notes": ["The limits are from vacancies of Sr, Sb, S and F; interstitial Sr, Sb, S and F; the antisites F on S, F on Sr, F on Sb, S on Sr, S on Sb, Sr on F, Sr on S, Sb on F, Sb on Sr, S on F, Sr on Sb and Sb on S. Of the sites of S, only three were calculated. Net charges are in brackets, with any spin. With its electrons paired, each is taken at its usual charges, or, if it has none, at growing charges of both signs, up to one that is too great for it, and beyond 4 only as far as its ions' full charges lead. Unpaired electrons are tried where one of those states has a level for them. A listed state needn't be the defect's stable one anywhere in the gap, and at a high charge may include carriers that the host traps beside it. The supercell has 80 atoms, and its images lie 11.7 Å apart. There, at one mean-value k-point, away from Γ, VASP relaxed 176 defect structures with PBEsol, and then, with r²SCAN+rVV10, each defect's best at each charge that it held. A relaxation stops, often at its first step in the second functional, once it is predicted to gain under 4 meV more in the first or 8 meV in the second, and that gain is counted. One that runs out of steps may have up to 50 meV left. The size correction (after Kumagai and Oba) uses a static permittivity of 10.0 to 14.3 by axis.", "Aligned by the mean electrostatic potential, HSE06's valence-band top lies 0.31 eV below r²SCAN+rVV10's, and its conduction-band bottom 0.16 eV above r²SCAN+rVV10's, whose gap is 1.59 eV with the supercell's settings. These values leave out spin–orbit coupling, which hardly changes the ground state's gap. The chemical potentials are bounded by the crystal's competing phases, calculated in our DFT code with r²SCAN+rVV10 at 0 K. Any lower form of its own formula is ignored.", "p-type limit: 0.27 eV, counted from the valence-band top into the gap. With the Fermi level there, the F vacancy (+) and the S vacancy (2+) cost nothing. By HSE06's edges that is too near the edge to tell whether p-type doping is hindered. This is in the growth that favours p-type doping most, with chemical potentials, counted from the elements at 0 K, of −5.30 eV for Sr, −0.92 eV for Sb, 0.00 eV for S and −3.77 eV for F, in equilibrium with elemental S and solid SrF₂ from the Materials Project.", "In that growth, with the Fermi level at the valence-band top, the formation energies, in the order in which the donors would pin it, are −0.27 eV for the F vacancy (+), −0.53 eV for the S vacancy (2+), −0.18 eV for S on Sb (+), −0.09 eV for F on S (+), 0.49 eV for interstitial Sb (3+), 0.29 eV for Sb on Sr (+), 1.53 eV for Sr on S (4+), 1.94 eV for Sr on F (3+), 2.72 eV for Sb on F (4+), 2.10 eV for Sr on S (3+, spin 1/2), 0.70 eV for interstitial F (+), 1.49 eV for interstitial Sb (2+, spin 1/2), 1.61 eV for S on Sr (2+), 1.64 eV for interstitial Sr (2+), 2.55 eV for Sb on F (3+, spin 1/2), 2.40 eV for Sr on S (2+), 3.26 eV for F on Sb (2+), 3.39 eV for Sb on F (2+), 2.07 eV for S on Sr (+, spin 1/2), 3.14 eV for interstitial Sr (+, spin 1/2), 4.87 eV for Sr on F (+) and 4.93 eV for F on Sr (+). Where a defect costs more at a greater charge, by these energies it never takes that charge with the Fermi level in the gap. Around the F vacancy (+), its 4 nearest Sr (at first 2.49 Å away) move about 0.2 Å outwards, and its 4 nearest F (at first 2.89 to 2.94 Å away) move about 0.15 Å inwards.", "n-type limit: not settled, since the whole cell rearranged around one form of S on Sr (4−), which might pin first. The structures that did settle put it at −0.40 eV or more, counted from the conduction-band bottom into the gap. Only with the Fermi level at that value would the S vacancy (2−) and the Sb vacancy (3−) cost nothing. This is with chemical potentials, counted from the elements at 0 K, of −4.98 eV for Sr, −0.51 eV for Sb, −0.19 eV for S and −4.12 eV for F, in equilibrium with solid Sb₂S₃ from the Materials Project and solid Sr₆Sb₆S₁₇ from the Materials Project.", "In that growth, with the Fermi level at the conduction-band bottom, the formation energies, in the order in which the acceptors would pin it, are 0.81 eV for the S vacancy (2−), 1.21 eV for the Sb vacancy (3−), 1.17 eV for the Sb vacancy (2−, spin 1/2), 1.21 eV for interstitial S (2−), 0.69 eV for Sr on Sb (−), 3.00 eV for F on Sb (4−), 1.62 eV for the Sr vacancy (2−), 2.73 eV for F on Sb (3−, spin 1/2), 1.25 eV for the S vacancy (−, spin 1/2), 5.22 eV for Sr on S (4−), 2.62 eV for F on Sb (2−), 5.80 eV for S on Sr (4−), 1.46 eV for interstitial F (−), 4.47 eV for Sr on S (3−, spin 1/2), 3.26 eV for S on Sr (2−), 1.67 eV for Sb on S (−), 5.78 eV for S on Sr (3−, spin 1/2), 4.10 eV for F on Sr (2−, spin 1/2), 2.05 eV for S on F (−), 4.19 eV for Sr on S (2−), 3.28 eV for the Sr vacancy (−, spin 1/2), 3.37 eV for F on Sb (−, spin 1/2), 4.31 eV for Sr on S (−, spin 1/2) and 5.11 eV for F on Sr (−). Where a defect costs more at a greater charge, by these energies it never takes that charge with the Fermi level in the gap. For a lower form of F on Sr (−), F on Sr (3−), Sr on F (−), Sb on F (2−) and Sb on F (4−) there is only a rough estimate from PBEsol, by which each would pin the Fermi level later. Around the S vacancy (2−), its 2 nearest Sb (at first 2.49 to 2.52 Å away) move by 0.2 to 0.7 Å inwards.", "Interstitial Sb (5+), interstitial Sb (4+), F on Sr (3+), F on Sr (2+), F on Sb (4+), F on Sb (+), F on Sb (3+), S on Sr (4+), S on Sr (3+), Sb on Sr (3+) and Sb on Sr (2+) are left out, since each doesn't hold that charge here, and takes electrons from the valence band or from distant atoms. Sr on F (2+), the F vacancy (−), interstitial S (−), S on Sr (−) and Sr on F (3−) are left out, since each doesn't hold that charge here, and gives electrons to the conduction band or to distant atoms. Whether a defect holds a charge was tested only in PBEsol or r²SCAN, so a state that is left out might be held with the Fermi level between r²SCAN's band edge and HSE06's. The p-type limit lies beyond r²SCAN's own band edge, so such a state could pin the Fermi level sooner. One of the runs for each of F on Sr (3−) and Sb on F (4−) gave no usable energy, so a cheaper form may have been missed. A hole or an electron in a wide orbital that is made of a band's own states is taken to move with that band's edge from r²SCAN to HSE06. The formation energies above include that change, which is 0.31 eV for the Sr vacancy (−, spin 1/2)."]}, "run_times": {"this_property": ["Our DFT code, r²SCAN single point (20 atoms, 24 k-points): 19 s on 4 vCPUs (AMD EPYC).", "Our DFT code, r²SCAN single point (20 atoms, 100 k-points): 16 s on 16 vCPUs (AMD EPYC).", "Our DFT code, r²SCAN single point with band energies, 3 runs (20 atoms, 24 k-points): from 8 s (bands at 15 k-points) to 13 s (bands at 70 k-points) on 16 vCPUs (AMD EPYC), summing to 33 s.", "Our DFT code, HSE06 single point with band energies (20 atoms, 24 k-points, bands at 3 k-points): 2.0 min on 32 vCPUs (Intel Xeon).", "Our DFT code, r²SCAN single point with band energies (20 atoms, 50 k-points, bands at 4 k-points): 13 s on 16 vCPUs (Intel Xeon).", "Our DFT code, r²SCAN DFPT Γ-point phonons, permittivity and Born charges with their ground state (20 atoms, 36 k-points, further k-points of its own for the field's response): 4.0 min on 16 vCPUs (Intel Xeon).", "pydefect, finite-size charge corrections, 221 runs: 1 to 4 s each on 4 vCPUs, summing to 8.5 min.", "Its runs, timed or not, include those on the perfect crystal, and any on an element, but not those behind its hull of competing phases."]}}